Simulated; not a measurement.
{"formula": "YInWO6", "space_group": "P4_2nm", "property": "Seebeck coefficient against doping and temperature", "of": {"carriers": "holes"}, "method": {"name": "Boltzmann equation at a constant relaxation time, on r²SCAN's bands with spin–orbit coupling", "program": "The DFT code and BoltzTraP2 26.3.1", "known_error": "In our only tests with gaps over 1 eV in r²SCAN, on three oxides and TiCoSb, whose gaps reach 2.2 eV, it fell short of all 14 measured coefficients, typically by a third. Our checks add no k-points between the lines that a note describes, so a value can occasionally be off by several times what they show, above all where many bands cross near an edge, as in a supercell."}, "notes": ["Each mass is that of one parabolic band with as many holes and the same conductivity or Seebeck coefficient.", "The values without an axis are for grains of all orientations side by side.", "While one sign of carrier conducts, the coefficient depends on how the relaxation time changes with energy, and not on its length. The second set of values has scattering in proportion to the density of states, which in doped crystals missed measurements by more, nearly always falling short, and sometimes had the wrong sign.", "Doping only moves the Fermi level in the static crystal's bands, which is crude at 10²¹ per cm³. Phonon drag and polarons are left out, and whether the crystal can be so doped or so heated isn't calculated.", "The remaining notes are on the crystal's structure and ground state.", "The gap in r²SCAN is typically 20 to 30% too narrow, by our tests."], "caution": "Some of these results are doubtful; see the notes after them.", "values": {"net_doping_per_cm3": [1e+18, 1e+19, 1e+20, 1e+21], "seebeck_coefficient_microvolt_per_K": {"300 K": [607, 409, 218, 67], "600 K": [695, 497, 301, 125], "900 K": [749, 551, 354, 168]}, "seebeck_coefficient_with_scattering_by_density_of_states_microvolt_per_K": {"300 K": [559, 362, 173, 32], "600 K": [641, 443, 248, 72], "900 K": [689, 491, 294, 107]}, "seebeck_coefficient_by_axis_microvolt_per_K": {"a": {"300 K": [608, 410, 219, 72], "600 K": [700, 502, 306, 132], "900 K": [757, 558, 362, 177]}, "c": {"300 K": [605, 407, 216, null], "600 K": [686, 488, 291, 110], "900 K": [731, 533, 336, 147]}}, "conductivity_over_relaxation_time_1e18_per_ohm_m_s": {"300 K": [0.011, 0.11, 1.1, 9.8], "600 K": [0.01, 0.1, 0.99, 8.8], "900 K": [0.0086, 0.086, 0.85, 7.5]}, "conductivity_over_relaxation_time_by_axis_1e18_per_ohm_m_s": {"a": {"300 K": [0.011, 0.11, 1.1, 10], "600 K": [0.01, 0.1, 1.0, 9.2], "900 K": [0.0089, 0.089, 0.88, 8.1]}, "c": {"300 K": [0.011, 0.11, 1.1, null], "600 K": [0.0098, 0.098, 0.96, 8.0], "900 K": [0.0078, 0.078, 0.77, 6.5]}}, "fermi_level_below_the_valence_band_top_eV": {"300 K": [-0.12, -0.06, 0.01, 0.14], "600 K": [-0.29, -0.17, -0.05, 0.12], "900 K": [-0.49, -0.32, -0.13, 0.08]}, "conductivity_mass_in_electron_masses": {"300 K": [2.5, 2.5, 2.5, 2.9], "600 K": [2.8, 2.8, 2.8, 3.2], "900 K": [3.3, 3.3, 3.3, 3.7]}, "seebeck_mass_in_electron_masses": {"300 K": [2.4, 2.4, 2.4, 2.3], "600 K": [2.4, 2.4, 2.4, 2.4], "900 K": [2.4, 2.4, 2.4, 2.4]}, "highest_power_factor_over_relaxation_time_1e10_W_per_m_K2_s": {"300 K": 6.1, "600 K": 14, "900 K": 21}, "doping_at_that_power_factor_per_cm3": {"300 K": 3e+20, "600 K": 6e+20, "900 K": 1e+21}, "seebeck_coefficient_at_that_power_factor_microvolt_per_K": {"300 K": 139, "600 K": 156, "900 K": 168}, "gap_of_these_bands_eV": 2.81}, "structure": {"cell": {"a": 4.895, "c": 9.72}, "sites": [["Y", "2a", 0, 0, 0], ["In", "2a", 0, 0, 0.3306], ["W", "2a", 0, 0, 0.6669], ["O", "4c", 0.1806, 0.1806, 0.514], ["O", "4c", 0.1905, 0.1905, 0.8077], ["O", "4c", 0.2213, 0.2213, 0.1706]], "relaxed_in": "r²SCAN", "starting_structure": "a calculated one from the Alexandria database"}, "ground_state": {"method": "r²SCAN", "program": "dft", "energy_above_hull_meV_per_atom": 68, "magnetic_order": "none"}, "notes_on_the_results": {"notes": ["The bands have a gap of 2.81 eV, against a gap of 2.84 eV without spin–orbit coupling.", "Within 0.3 eV of their top, the valence bands have maxima at Γ (one valley).", "The sums count the calculated bands' states within 1.2 eV of the band edges, with BoltzTraP2's limit on the Fermi function's argument (fd._FD_XMAX) set to 60. For the second set, our script finds the mean squared velocity at each energy in bins of 0.005 meV, on up to eight randomly shifted k-meshes.", "BoltzTraP2 interpolated the bands from 265 k-points that symmetry leaves distinct, and misses further points near the edges by about 1 meV. The crystal's lattice planes lie up to 9.7 Å apart, so each k-point near a band edge was put on a line of 12 across the zone, at right angles to those planes. As a check, the sums were repeated with lines of half as many, and with a Fourier series that is smoother from one line to the next, each time with other random shifts. That changes the given tables of Seebeck coefficients and conductivities by 5% or less, with a coefficient's size taken as at least 86 μV/K and at most 500. Any that it changes by over 5%, or doesn't give, is null, as is an axis's coefficient wherever its conductivity is. So is any mass or power factor that rests on one, or itself changes by over 10%, or whose best doping isn't settled.", "The highest power factor is sought among the dopings of 10¹⁷ to 10²¹ per cm³ that give the coefficient the carriers' own sign, and leave the Fermi level within 0.5 eV of the gap. At 900 K it is still rising at one of those limits."]}, "run_times": {"this_property": ["r²SCAN+SOC single point with band energies, 3 runs (18 atoms, 75 k-points): from 17 s (bands at 3 k-points) to 37 s (bands at 107 k-points) on 16 vCPUs (Intel Xeon), summing to 85 s.", "r²SCAN+SOC single point with band energies (18 atoms, 75 k-points, bands at 167 k-points): 2.8 min on 16 vCPUs (Intel Xeon).", "BoltzTraP2, band interpolation and Boltzmann transport, 3 runs (18 atoms, 32 bands): from 35 s (265 irreducible k-points) to 51 s (144 irreducible k-points) on 4 vCPUs (AMD EPYC), summing to 2.2 min.", "BoltzTraP2, band interpolation and search for valleys (18 atoms, 32 bands, 104 irreducible k-points): 3 s on 4 vCPUs (AMD EPYC).", "Together these used 76 vCPU-minutes."]}}